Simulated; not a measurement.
{"formula": "Y2Ni2Al", "space_group": "C2/c", "property": "relaxed structure and formation energy", "method": {"name": "r²SCAN", "program": "dft", "known_error": "On alloys and other crystals with few anions or none in our tests, it missed measured formation enthalpies by 0.05 eV per atom and volumes by 1.5% on average. Its competing phases and elements may have used any of our builds. Put on one zero, their energies agreed within 0.13 meV per atom in nine of ten, but about one magnetic run in fifty ended in another state."}, "notes": ["A learned potential took the relaxation's first steps, and DFT finished it. No distortion of lower symmetry was looked for, except any that an order of spins or orbitals brings, so the crystal may be unstable against one.", "The hull is built from a list of measured and predicted phases of these elements, in the same method. Most of those were relaxed by a learned potential and then loosely by DFT, which in a few left the potential's cell as it was.", "In our tests the cohesive energies of 22 transition metals missed by 0.4 eV per atom on average, and a compound carries its elements' errors in proportion.", "The states at the Fermi level are averaged over about 0.1 eV.", "The formation energy is relative to hcp Y (ferromagnetic in r²SCAN, unlike the real metal; the moments lower that metal by about 40 meV per Y atom), ferromagnetic fcc Ni and fcc Al."], "structure": {"cell": {"a": 9.321, "b": 5.385, "c": 7.684, "beta": 103.99}, "sites": [["Y", "8f", 0.1484, 0.1488, 0.148], ["Ni", "8f", 0.1351, 0.361, 0.5014], ["Al", "4e", 0, 0.6388, 0.25]], "relaxed_in": "r²SCAN", "before_relaxation": {"source": "a calculated one from the Alexandria database", "space_group": "C2/c", "cell": {"a": 9.4, "b": 5.415, "c": 7.694, "beta": 103.97}, "sites": [["Y", "8f", 0.1486, 0.1471, 0.1482], ["Ni", "8f", 0.1348, 0.3609, 0.5013], ["Al", "4e", 0, 0.6404, 0.25]]}}, "values": {"formation_energy_eV_per_atom": -0.52, "energy_above_hull_meV_per_atom": 0, "cohesive_energy_eV_per_atom": 4.75, "band_gap_eV": 0.0, "states_at_fermi_level_per_eV_per_atom": 0.76, "unenhanced_sommerfeld_coefficient_mJ_per_K2_per_mol_of_atoms": 1.8, "density_g_per_cm3": 5.72, "volume_Å3_per_atom": 18.71, "magnetic_order": "none", "dimensions_of_bonding": 3, "is_polar": false, "nearest_neighbours_Å": {"Ni–Ni": 2.46, "Ni–Al": 2.53, "Y–Ni": 2.85}, "neighbours": {"Y": "6 Ni at 2.85 to 2.99 Å, 4 Al at 3.16 to 3.26 Å and 5 Y at 3.44 to 3.51 Å", "Ni": "2 Ni at 2.46 and 2.93 Å, 2 Al at 2.53 Å and 6 Y at 2.85 to 2.99 Å", "Al": "4 Ni at 2.53 Å and 8 Y at 3.16 to 3.26 Å [distorted icosahedron]"}, "lowest_mixture_of_other_formulas": [{"formula": "YNiAl", "space_group": "Pnma", "share_of_atoms": 0.6, "formation_energy_eV_per_atom": -0.598, "structure_is_by_analogy": true}, {"formula": "YNi", "space_group": "Pnma", "share_of_atoms": 0.4, "formation_energy_eV_per_atom": -0.374, "structure_is_from": "the Materials Project"}], "energy_above_that_mixture_meV_per_atom": -12}, "notes_on_the_results": {"notes": ["Another structure of this formula, one from the Materials Project in space group Immm, lies 1 meV per atom above the crystal, which counts as a tie, and has nearly the same volume.", "No lower state came from starting with parallel or opposed spins."]}, "run_times": {"relaxation_and_ground_state": ["The learned potential PET-OMat, first guess at the structure, which DFT may not use (10 atoms): 14 s on 4 vCPUs (AMD EPYC).", "r²SCAN single point, 2 runs (10 atoms): 11 s (192 k-points, light settings) and 19 s (64 k-points, spin-polarised) on 4 vCPUs (AMD EPYC).", "r²SCAN single point, 9 runs: from 7 s (10 atoms, 192 k-points, spin-polarised, light settings) to 23 s (20 atoms, 96 k-points, spin-polarised, light settings) on 16 vCPUs (AMD EPYC), summing to 2.0 min.", "r²SCAN relaxation (10 atoms, 200 k-points, 5 steps): 14 s on 16 vCPUs (AMD EPYC).", "r²SCAN single point with band energies (10 atoms, 240 k-points, bands at 320 k-points): 15 s on 16 vCPUs (AMD EPYC).", "Together these used 43 vCPU-minutes."]}}